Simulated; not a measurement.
{"formula": "Cs3NdPm2S6", "space_group": "C2/m", "property": "orbital make-up of the electronic states", "method": {"name": "r²SCAN+rVV10, with Löwdin's projections of the states", "program": "our DFT code", "known_error": "In our tests on 61 crystals, our DFT code and VASP agreed within 0.05 eV on a centre and 1 point on a share nine times in ten, but another choice of orbitals often changes a share by 10 to 60% of itself, and typically moves a centre by 0.1 eV, or by 0.3 for an early metal's d and 0.7 for a metal's p."}, "notes": ["Our DFT code projects the states on free atoms' orbitals, made orthogonal by Löwdin's method, and our own script averages over energy, so counts and shares are approximate.", "A shell's centre is the mean energy of the middle 80% of its filled states, over all its element's atoms, and its marks are the means around their 10% and 90% points. Its count includes its share of the bonds, so a formally empty shell has one too.", "Energies are from the valence-band top, and states are counted down to −17 eV. A shell may have gaps between its marks, so its centre is a mean and needn't be a level. Weight in a distant band can pull a mark far out, and the centre too.", "The shares of the highest filled and the lowest empty state are means over any states that are degenerate with them. Those within 0.3 eV can differ, since a flatter band nearby can outweigh that state.", "The rest of the states lies in shells that aren't named, such as most elements' outer s, or in no orbital, as between the atoms. Most metals' empty p shells aren't projected on, so their neighbours' counts and shares take in part of that weight.", "The empty d shell of Cs isn't projected on, so the other atoms' shares take in part of that weight.", "The d shells of Nd and Pm are wide enough to take in part of the neighbours' states, so their weight in the filled states can be too high.", "These states are calculated without spin–orbit coupling, which would split Cs 5p.", "The remaining notes are on the crystal's structure and ground state.", "Nd and Pm are calculated as trivalent, with their 4f electrons held in the core, so those moments and levels are left out. Their PAW files are pslibrary's, regenerated with an added f projector that was set by agreement with VASP.", "The gap in r²SCAN+rVV10 is usually too narrow, but the 4f levels that are left out, above all Pr's and Tb's, can really lie inside a wide gap, and make the real one narrower still."], "structure": {"cell": {"a": 7.25, "b": 12.557, "c": 8.405, "beta": 106.7}, "sites": [["Cs", "2a", 0, 0, 0], ["Cs", "4g", 0, 0.3336, 0], ["Nd", "2d", 0, 0.5, 0.5], ["Pm", "4h", 0, 0.1667, 0.5], ["S", "4i", 0.2275, 0, 0.6878], ["S", "8j", 0.2303, 0.3324, 0.688]], "relaxed_in": "r²SCAN+rVV10", "starting_structure": "a calculated one from the Alexandria database"}, "values": {"filled_shells": {"Cs 5p": {"electrons_per_atom": 6.0, "centre_eV": -7.79, "lower_mark_eV": -8.3, "upper_mark_eV": -7.5}, "Nd 5d": {"electrons_per_atom": 1.8, "centre_eV": null, "lower_mark_eV": null, "upper_mark_eV": -0.9}, "Pm 5d": {"electrons_per_atom": 1.8, "centre_eV": null, "lower_mark_eV": null, "upper_mark_eV": -0.9}, "S 3p": {"electrons_per_atom": 4.9, "centre_eV": -1.2, "lower_mark_eV": -2.1, "upper_mark_eV": -0.4}}, "shares_within_0.3_eV_of_the_valence_band_top_percent": {"S 3p": 94, "Pm 5d": 1, "Nd 5d": 1, "the rest": 4}, "shares_within_0.3_eV_of_the_conduction_band_bottom_percent": {"Pm 5d": 42, "Nd 5d": 23, "S 3p": 7, "the rest": 29}, "shares_of_the_highest_filled_state_percent": {"S 3p": 98, "the rest": 2}, "shares_of_the_lowest_empty_state_percent": {"Pm 5d": 42, "Nd 5d": 22, "S 3p": 5, "the rest": 30}}, "ground_state": {"method": "r²SCAN+rVV10", "program": "our DFT code", "energy_above_hull_meV_per_atom": 3, "magnetic_order_without_4f_moments": "none"}, "notes_on_the_results": {"notes": ["Part of Nd 5d lies far down, among the s bands, which pull its lower mark down to −10.6 eV, and can pull its centre too, which comes out at −2.45 eV, so neither is given as a value.", "Part of Pm 5d lies far down, among the s bands, which pull its lower mark down to −10.7 eV, and can pull its centre too, which comes out at −2.46 eV, so neither is given as a value.", "The highest energy at which Cs 5p holds most of the states is −7.43 eV, and the next band begins 4.70 eV above that."]}, "run_times": {"this_property": ["Our DFT code, r²SCAN+rVV10 single point with density of states (12 atoms, 48 k-points, 567-point k-mesh for the density of states): 45 s on 16 vCPUs (Intel Xeon)."]}}